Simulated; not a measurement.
{"formula": "VCrMn2", "space_group": "Fm-3m", "property": "magnetic ordering temperature, exchange couplings and magnons", "method": {"name": "r²SCAN linear response, with a classical Monte Carlo", "program": "The DFT code and UppASD 6.0.2"}, "notes": ["The spins are turned slightly, with all the electrons free to relax, and the energy is mapped on E = −Σ J e·e over pairs of unit vectors, so a positive J favours parallel spins.", "In a ferrimagnet the Curie–Weiss temperature describes only the susceptibility far above the transition, and says little about the transition itself.", "The Curie–Weiss temperature is much rougher than an ordering temperature, and can have the wrong sign where couplings compete.", "A coupling's neighbours are the number of such pairs that an atom of its first site has, on average.", "The remaining notes are on the crystal's structure and ground state.", "r²SCAN can give a metal moments that are too large, or that the real one lacks, and can choose the wrong order.", "r²SCAN's large moments on Mn made several metals' volumes over 5% too large in our tests."], "caution": "Some of these results are doubtful; see the notes after them.", "values": {"curie_temperature_K": 2990, "mean_field_temperature_K": 3760, "curie_weiss_temperature_K": -5320, "model_keeps_the_order": true, "magnon_bandwidth_meV": 887, "spin_wave_stiffness_meV_Å2": 10200, "exchange_stiffness_pJ_per_m": 74, "mean_spins_with_what_they_induce_μB": {"V": 2.45, "Cr": 3.23, "Mn": 3.34}, "chief_couplings": [{"pair": "V–Mn", "distance_Å": 2.62, "neighbours": 8, "spins": "opposed", "J_meV": -125.5}, {"pair": "V–Mn", "distance_Å": 5.02, "neighbours": 24, "spins": "opposed", "J_meV": -7.7}, {"pair": "Cr–Mn", "distance_Å": 2.62, "neighbours": 8, "spins": "opposed", "J_meV": -122.3}, {"pair": "Cr–Mn", "distance_Å": 5.02, "neighbours": 24, "spins": "opposed", "J_meV": -10.2}, {"pair": "V–Cr", "distance_Å": 3.02, "neighbours": 6, "spins": "parallel", "J_meV": -0.14}, {"pair": "Mn–Mn", "distance_Å": 3.02, "neighbours": 6, "spins": "parallel", "J_meV": -35.8}, {"pair": "Mn–Mn", "distance_Å": 4.28, "neighbours": 12, "spins": "parallel", "J_meV": -14.5}, {"pair": "Mn–Mn", "distance_Å": 6.05, "neighbours": 6, "spins": "parallel", "J_meV": 10.8}]}, "structure": {"cell": {"a": 6.05}, "sites": [["V", "4a", 0, 0, 0], ["Cr", "4b", 0.5, 0.5, 0.5], ["Mn", "8c", 0.25, 0.25, 0.25]], "relaxed_in": "r²SCAN", "starting_structure": "a calculated one from the Alexandria database"}, "ground_state": {"method": "r²SCAN", "program": "dft", "energy_above_hull_meV_per_atom": 0, "magnetic_order": "ferrimagnetic"}, "notes_on_the_results": {"notes": ["Its ordering temperature is far above any that has been measured, so it is probably much too high.", "In this calculation it is a metal.", "All of one atom's couplings add up to: V +1100, Cr +1110, Mn +825 meV. In such a sum each counts as positive where it favours this order. The model fades them out between 12 and 24 Å, and each sum is of the faded ones, though the chief couplings are given whole. In the model, parallel spins lie 1170 meV per spin above this order, with the structure held.", "In the model this order is stable against every small turn, so no spiral, canting or other order lies lower.", "The magnons are from linear spin-wave theory without anisotropy. The higher magnons would be broadened by the electrons' spin flips.", "The response is on a k-mesh of 1,728 points, with a smearing of 0.1 eV.", "A metal's distant couplings converge slowly. In our test on 142 metals of up to 16 atoms, by the force theorem, a k-mesh 1.5 times as fine, with the couplings faded out by 36 Å, changed the mean-field temperature by a median 1%. It changed those stiffnesses and magnon speeds that we would give as values by a median 3%, and one in ten by over 14%, and it reversed the order's stability against small turns in 9 of the metals."]}, "run_times": {"this_property": ["r²SCAN single point (4 atoms, 7×7×7 k-mesh, spin-polarised, light settings): 8 s on 4 vCPUs (Intel Xeon).", "r²SCAN single point with exchange couplings (4 atoms, 12×12×12 k-mesh, spin-polarised): 3.8 min on 4 vCPUs (Intel Xeon).", "UppASD, classical Heisenberg Monte Carlo temperature scan with the model's ground state and spin waves (4 spins and 8,556 couplings per cell, supercells of some thousands of spins): 15 min on 4 vCPUs (Intel Xeon).", "Together these used 74 vCPU-minutes."]}}